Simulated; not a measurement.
{"title": "Diffusion of Sb through Mo₃Si, by Mo vacancies", "series": ["Guests in Mo₃Si, on the Mo site", "Sb in silicides, on a metal's site"], "method": "Plane-wave PAW DFT in our DFT code, in a neutral periodic cell of the ideal crystal, of fixed size, at 0 K, with no zero-point energy or spin–orbit coupling. The learned potential PET-MAD-S 1.6 proposed starting structures, and gives none of the values. r²SCAN relaxed them with quicker settings: a 2×2×2 k-mesh, a smearing of 0.2 eV, coarser grids, larger cores for a host's late metals, and plane waves that fade out around 390 eV. r²SCAN's energies are single points at those structures, on a 5×5×5 mesh (interpolated from a coarser one) with that cutoff at 450 eV and a search for lower electronic and magnetic states, and are extrapolated from a smearing of 0.1 eV to none. PBEsol, RPBE and optB86b-vdW gave single points on the coarse mesh, with spin only where r²SCAN has moments and with those structures stretched to each one's own lattice, and take r²SCAN's correction for the mesh.", "search": "The potential found 9 forms and tried 92 paths between them. r²SCAN then made 9 relaxations, screened the saddles that could matter by single points, and made 6 climbing-image elastic bands, from bent starts. No saddle's vibrations were calculated. The search allows one vacancy, within 4.6 Å of the guest, and at most one host atom on a wrong site, so it leaves out clusters of vacancies. This is diffusion through the perfect lattice, while in a real film grain boundaries are often much faster.", "definitions": "The migration barrier is the highest saddle of the lowest path found on which the guest can travel without end, over the defect's lowest form. The pair has to travel as a whole, so the vacancy must also get round the guest, or leave it and come back. A binding energy is positive where the two attract. The activation energies are the highest saddle over the lone guest on its site, with and without the cost of making the vacancy, and hold at low temperature while few guests are paired. But where a vacancy costs less than the binding energy, most guests on these sites are paired in equilibrium, so the one with equilibrium vacancies counts from the pair, and equals the migration barrier. Clusters aren't allowed for. A guest that prefers another sort of site has to pay that difference too. A removed host atom goes to a reservoir at either of two limits. Each is where the host meets that pure element (body-centred cubic Mo; diamond-cubic Si) or, if that comes first, where the other element's vacancies cost nothing. Each method has its own limits, which are named as in r²SCAN. These are outer bounds, which ignore antisites, the host's other compounds and any that the guest would form. A relaxation volume is by how much the defect would swell a free crystal, and directions are on the conventional cell's three axes.", "known_errors": "Against measurements, the main method's activation energies with equilibrium vacancies, taken at a pure element's chemical potential or midway between the two and not at these records' narrower limits, were 51% off on average (2.25 eV, and at worst 101% too high, for Mo in MoSi₂) for 10 cases in TiC, ZrC, NbC, NiAl, MoSi₂, TiSi₂, CoSi₂ and TiN, and 9 were too high. That misses our mark for the values. The other functionals erred alike. The cell's size and the search's limits explain a part. The rest, which wasn't tested, is probably that real samples are off stoichiometry, and diffuse by clusters of defects or along boundaries. So diffusion in a real film may be many decades faster. The barrier wasn't checked apart from the other terms. In tests, a final mesh 1.6 times as dense moved 9 barriers by 0.01 eV on average (0.4% of their size, and 0.03 eV at most), and 21 vacancies' formation energies by 0.03 eV on average (1.4% of their size, and 0.13 eV at most). Cells of twice the size moved 14 barriers by 0.09 eV on average (3.0% of their size, and 0.39 eV at most), and 12 vacancies' formation energies by 0.07 eV on average (2.3% of their size, and 0.29 eV at most). VASP in our DFT code's place moved 7 barriers by 0.01 eV on average (0.3% of their size, and 0.02 eV at most), and 4 vacancies' formation energies by 0.01 eV on average (0.3% of their size, and 0.02 eV at most). The search can miss a lower path or form. Of 53 routes that a test searched again, twice as hard and with other potentials, 4 ended with a saddle or a resting form over 0.1 eV lower, and 2 with one that much higher, by up to 23% of the barrier. Binding energies are less sure in proportion. The denser mesh moved 7 of them by 0.03 eV on average (9% of their size, and 0.06 eV at most), and the larger cells moved 10 by 0.04 eV (10%, and 0.14 eV at most).", "doubts": ["Some of these results are doubtful; see the notes after them."], "host": {"name": "Mo₃Si", "structure": "Cr₃Si type (A15)", "space_group": "Pm-3n (223)", "r²SCAN lattice constants, Å": [4.884, 4.884, 4.884], "r²SCAN bulk modulus, GPa": 264, "supercell": "128 sites, at least 13.81 Å from their images", "formation energy, eV per atom": {"r²SCAN": -0.33, "PBEsol": -0.37, "RPBE": -0.31, "optB86b-vdW": -0.31}, "r²SCAN mean Bader charges, e": {"Mo": 0.21, "Si": -0.62}, "r²SCAN chemical potentials, in eV from the pure elements'": {"Mo-rich": {"Mo": 0.0, "Si": -1.32}, "Si-rich": {"Mo": -0.44, "Si": 0.0}}}, "values": {"migration barrier, eV": {"r²SCAN": 2.98, "PBEsol": 3.05, "RPBE": 2.8, "optB86b-vdW": 2.9}, "vacancy's formation energy, eV": {"against pure Mo": {"r²SCAN": 2.22, "PBEsol": 2.33, "RPBE": 2.03, "optB86b-vdW": 2.16}, "Mo-rich": {"r²SCAN": 2.22, "PBEsol": 2.33, "RPBE": 2.03, "optB86b-vdW": 2.16}, "Si-rich": {"r²SCAN": 1.78, "PBEsol": 1.83, "RPBE": 1.62, "optB86b-vdW": 1.75}}, "activation energy with equilibrium vacancies, eV": {"Mo-rich": {"r²SCAN": 3.6, "PBEsol": 3.77, "RPBE": 3.32, "optB86b-vdW": 3.47}, "Si-rich": {"r²SCAN": 3.16, "PBEsol": 3.27, "RPBE": 2.92, "optB86b-vdW": 3.06}}, "binding energy of the lowest pair, eV": {"r²SCAN": 1.6, "PBEsol": 1.61, "RPBE": 1.51, "optB86b-vdW": 1.59}, "activation energy at a fixed concentration of vacancies, eV": {"r²SCAN": 1.38, "PBEsol": 1.44, "RPBE": 1.3, "optB86b-vdW": 1.3}, "r²SCAN binding energy of a pair 4.57 Å apart, partly with the quicker settings, eV": 0.11, "the path's highest hop that moves the guest": {"in which": "an atom of Si moves 3.18 Å and the guest moves 2.4 Å", "its top over the lowest pair, eV": {"r²SCAN": 2.88, "PBEsol": 2.81, "RPBE": 2.63, "optB86b-vdW": 2.69}}, "directions": "That barrier is for travel in all three dimensions.", "agreement": "r²SCAN, PBEsol, RPBE and optB86b-vdW put the migration barrier from 2.80 to 3.05 eV, a spread of 8% of r²SCAN's value."}, "rates": {"about": "Each is log₁₀ of a rate in s⁻¹, as ν exp(−E/kT) with that functional's energy. ν is 3.6 THz, the frequency in a sine-shaped well of the limiting hop's r²SCAN height, length and mass. That leaves out the entropy and the number of equivalent hops, which can add two or more decades, and an error of 0.1 eV is 0.75 decades at 400 °C.", "one pair's passages over the highest saddle": {"100 °C": {"r²SCAN": -27.7, "PBEsol": -28.7, "RPBE": -25.3, "optB86b-vdW": -26.6}, "400 °C": {"r²SCAN": -9.8, "PBEsol": -10.3, "RPBE": -8.4, "optB86b-vdW": -9.1}, "800 °C": {"r²SCAN": -1.4, "PBEsol": -1.8, "RPBE": -0.6, "optB86b-vdW": -1.1}}}, "the lowest form, in r²SCAN": {"form": "The guest is on a site of Mo, 0.44 Å from its centre. Empty site: Mo (2.0 Å from the guest).", "guest's nearest atoms' distances, Å": {"Mo": [2.72, 2.87, 2.87, 2.87, 2.87, 3.2, 3.2, 3.2, 3.2], "Si": [2.74, 2.74, 2.99, 2.99]}, "guest's Bader charge, e": -0.05, "guest's Bader volume, Å³": 20.1, "guest's moment, μB": 0.0, "relaxation volume, Å³": -0.1, "atoms around the guest (x y z from it, Å)": "Mo 2.72 0.00 0.00; Si -0.85 0.00 -2.60; Si -0.85 0.00 2.60; Mo -0.79 -2.46 1.24; Mo -0.79 2.47 -1.24; Mo -0.79 -2.47 -1.24; Mo -0.79 2.47 1.24; Si 1.67 -2.48 0.00; Si 1.67 2.48 0.00; Mo 1.64 -1.23 -2.46; Mo 1.64 -1.23 2.46; Mo 1.64 1.24 -2.46; Mo 1.64 1.24 2.46"}, "the highest saddle, in r²SCAN": {"on a hop in which": "an atom of Mo moves 3.23 Å", "that atom's nearest atoms' distances, Å": {"Si": [2.3, 2.52], "Mo": [2.52, 2.74, 2.8], "Sb": [2.54]}, "guest's nearest atoms' distances, Å": {"Mo": [2.54, 2.72, 2.72, 2.73, 2.77, 2.79, 2.79, 2.79, 2.8, 2.82], "Si": [3.21]}, "guest's Bader charge, e": -0.6, "guest's Bader volume, Å³": 19.1, "guest's moment, μB": 0.0, "relaxation volume, Å³": 4.2, "atoms around the guest (x y z from it, Å)": "Mo -1.42 -1.69 -1.26; Mo -0.07 2.45 1.19; Mo 1.19 -0.08 2.45; Mo 2.46 1.17 -0.07; Mo -2.59 0.98 -0.08; Mo -0.04 -2.60 1.01; Mo 1.08 -0.11 -2.57; Mo -0.06 2.46 -1.31; Mo -1.33 -0.06 2.46; Mo 2.48 -1.34 -0.05; Si -1.30 0.19 -2.93"}, "path": {"about": "Energies here are r²SCAN's with the quicker settings, over form A, which is the lowest with the final ones. These hops can be repeated without end, and each round advances the guest by 2.44 Å along [0 1 0] on average.", "forms": {"A": {"energy, eV": 0.0, "form": "The guest is on a site of Mo, 0.44 Å from its centre. Empty site: Mo (2.0 Å from the guest)."}, "B": {"energy, eV": 0.3, "form": "The guest is on a site of Si, 0.2 Å from its centre. Empty or shared site: Mo (2.6 Å from the guest). An atom of Si (2.9 Å from the guest) stands on a site of Mo."}, "C": {"energy, eV": 0.42, "form": "The guest is on a site of Si, 0.2 Å from its centre. Empty or shared site: Mo (2.5 Å from the guest). An atom of Si (3.0 Å from the guest) stands on a site of Mo."}, "D": {"energy, eV": 1.18, "form": "The guest is on a site of Mo, 0.22 Å from its centre. Empty site: Mo (2.8 Å from the guest)."}}, "hops": [{"from": "B", "to": "C", "in which": "an atom of Mo moves 3.23 Å", "top, eV": 2.98}, {"from": "C", "to": "C", "in which": "an atom of Mo moves 2.34 Å", "top, eV": 2.15}, {"from": "C", "to": "B", "in which": "an atom of Mo moves 3.23 Å", "top, eV": 2.98}, {"from": "B", "to": "D", "in which": "an atom of Si moves 3.18 Å and the guest moves 2.4 Å", "top, eV": 2.92}, {"from": "D", "to": "D", "in which": "the guest moves 2.58 Å", "top, eV": 1.81}, {"from": "D", "to": "B", "in which": "an atom of Si moves 3.18 Å and the guest moves 2.4 Å", "top, eV": 2.92}]}, "notes_on_the_results": {"doubts": ["A host atom's hop limits the path, and atoms can take wrong sites well under its top. Cycles with two host atoms on wrong sites weren't tried, so the barrier is an upper bound."]}, "run_times": ["r²SCAN relaxation of the perfect supercell, in our DFT code (128 atoms): 153 s on 16 vCPUs (Intel Xeon).", "r²SCAN single points at the full cutoff, on the fine mesh with a search for lower electronic states, and on the coarse mesh, in our DFT code, 6 runs (127 to 128 atoms): 40 to 47 s each on one H100.", "single points in PBEsol, RPBE, optB86b-vdW, in our DFT code, 4 runs (127 to 128 atoms): 12 to 25 s each on one H100.", "relaxations of a reference crystal or molecule in each functional, in our DFT code, 8 runs (1 to 8 atoms): 5 to 57 s each on 8 vCPUs (AMD EPYC).", "a search for forms and paths with the learned potential PET-MAD-S 1.6, which only proposes structures (127 atoms): 1,689 s on 8 vCPUs (Intel Xeon).", "a stretch of the search for the lowest path, which is many r²SCAN relaxations and elastic bands, in our DFT code (127 atoms): 176 s on one H100.", "a search for single sites' forms with the learned potential PET-MAD-S 1.6, which only proposes structures, 2 runs (127 to 128 atoms): 127 to 691 s each on 4 vCPUs (AMD EPYC).", "r²SCAN relaxations of one site, in our DFT code, 2 runs (127 to 128 atoms): 131 to 147 s each on 8 vCPUs (AMD EPYC, AMD EPYC 9755)."]}